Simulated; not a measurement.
{"formula": "GeVF5", "space_group": "C2/c", "property": "electric field gradients and quadrupole couplings", "method": {"name": "r²SCAN+U (U = 1 eV on V)", "program": "dft", "known_error": "In our tests on 74 crystals, none a known magnet or with a U, 83 quadrupole couplings lay typically 10% from the measured ones, but small ones can be far off, and in four salts with nearly degenerate d orbitals Fe's Mössbauer splittings were mostly 1.6 to 3 times too large."}, "notes": ["The gradients are for atoms at rest. Vzz is the tensor's principal value of largest size. A coupling is the size of eQVzz/h, for the isotope's tabulated quadrupole moment Q (Stone, IAEA, INDC(NDS)-0833, 2021). A site's number counts its element's sites in the structure's order.", "The gradients are those of the magnetic state, whose order, uneven filling of the orbitals or slight distortion can give a site a gradient or an asymmetry that the structure's symmetry forbids. Where it makes a site's atoms differ, the largest is given. An NQR line leaves out the hyperfine field of that order, which would split it.", "The remaining notes are on the crystal's structure and ground state.", "In our tests on five chlorides and bromides, the gap in r²SCAN with a U was up to 1.5 eV too narrow. We have tested no fluoride, whose gap may be several eV too narrow.", "r²SCAN+U can choose the wrong magnetic order, or give one to a crystal that really has none."], "caution": "Some of these results are doubtful; see the notes after them.", "structure": {"cell": {"a": 7.805, "b": 7.132, "c": 7.359, "beta": 105.58}, "sites": [["Ge", "4e", 0, 0.4525, 0.25], ["V", "4a", 0, 0, 0], ["F", "4e", 0, 0.9135, 0.25], ["F", "8f", 0.0716, 0.2586, 0.1087], ["F", "8f", 0.2417, 0.0687, 0.5486]], "relaxed_in": "r²SCAN+U (U = 1 eV on V)", "starting_structure": "a calculated one from the Alexandria database"}, "values": {"sites": {"Ge": {"Vzz_1e21_V_per_m2": -14.4, "asymmetry": 0.14, "isotope": "73Ge", "quadrupole_coupling_size_MHz": 68.3, "highest_NQR_line_MHz": 11.4}, "V": {"Vzz_1e21_V_per_m2": -6.73, "asymmetry": 0.9, "Vzz_axis": "at 89° to its shortest bond (to F)", "isotope": "51V", "quadrupole_coupling_size_MHz": 8.46, "highest_NQR_line_MHz": 1.65}, "F1": {"Vzz_1e21_V_per_m2": 9.54, "asymmetry": 0.04}, "F2": {"Vzz_1e21_V_per_m2": 12.6, "asymmetry": 0.16}, "F3": {"Vzz_1e21_V_per_m2": 9.12, "asymmetry": 0.54}}}, "ground_state": {"method": "r²SCAN+U", "program": "dft", "energy_above_hull_meV_per_atom": 35, "magnetic_order": "ferromagnetic", "kind_of_order_is_decided_in_this_method": false}, "notes_on_the_results": {"notes": ["By Löwdin's projections, V's d orbitals hold 3.06 electrons, and dxy + dx²−y² − (dxz + dyz)/2 − dz² is −0.68, with z along the axis of Vzz. These counts move charge from anions to cations, so they compare only between sites with like neighbours, and to about 0.03 electron. A positive imbalance makes Vzz more positive, but uneven p orbitals, which aren't counted, often outweigh it.", "Where the asymmetry is near 1, Vzz's sign and axis say little.", "The remaining notes are on the crystal's structure and ground state.", "The magnetic order is undecided, since the lowest states are too close to rank with confidence.", "The gap depends on the order: in r²SCAN+U and on the same k-points, another state, with opposed spins and no net moment, has a gap that is 0.10 eV wider.", "The electrons with a U may settle in several states, and this is the lowest that a search found in this cell."]}, "run_times": {"this_property": ["r²SCAN+U single point with electric field gradients (14 atoms, 240 k-points, spin-polarised): 23 s on 16 vCPUs (AMD EPYC).", "r²SCAN+U single point (14 atoms, 240 k-points, spin-polarised): 31 s on 16 vCPUs (AMD EPYC).", "Together these used 14 vCPU-minutes."]}}